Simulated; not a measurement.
{"formula": "Sc2TiB6", "space_group": "P6/mmm", "property": "electric field gradients and quadrupole couplings", "method": {"name": "r²SCAN", "program": "dft", "known_error": "In our tests on 74 crystals, 83 quadrupole couplings of various elements lay typically 10% from the measured ones, and within 25% four times in five, though small ones can be far off."}, "notes": ["The gradients are for atoms at rest. Vzz is the tensor's principal value of largest size. A coupling is the size of eQVzz/h, for the isotope's tabulated quadrupole moment Q (Stone, IAEA, INDC(NDS)-0833, 2021)."], "caution": "Some of these results are doubtful; see the notes after them.", "values": {"sites": {"Sc": {"Vzz_1e21_V_per_m2": 1.0, "asymmetry": 0.0, "isotope": "45Sc", "quadrupole_coupling_size_MHz": 5.32, "highest_NQR_line_MHz": 1.14}, "Ti": {"Vzz_1e21_V_per_m2": 2.76, "asymmetry": 0.0, "isotope": "49Ti", "quadrupole_coupling_size_MHz": 16.5, "highest_NQR_line_MHz": 3.53}, "B": {"Vzz_1e21_V_per_m2": 0.5, "asymmetry": 0.9, "Vzz_axis": "along c", "isotope": "11B", "quadrupole_coupling_size_MHz": 0.492, "highest_NQR_line_MHz": 0.277}}}, "structure": {"cell": {"a": 5.375, "c": 3.419}, "sites": [["Sc", "2c", "1/3", "2/3", 0], ["Ti", "1a", 0, 0, 0], ["B", "6k", 0.3283, 0, 0.5]], "relaxed_in": "r²SCAN", "starting_structure": "a calculated one from the Alexandria database"}, "ground_state": {"method": "r²SCAN", "program": "dft", "energy_above_hull_meV_per_atom": 16, "magnetic_order": "none"}, "notes_on_the_results": {"notes": ["By Löwdin's projections, B's p orbital along the axis of Vzz holds 0.92 electrons, and the two across it 0.87 each on average. These counts move charge from anions to cations, so they compare only between sites with like neighbours, and to about 0.03 electron. In our tests an imbalance of under 0.2 electron followed the gradient poorly.", "At Sc and Ti, a coarser mesh of k-points may change the gradient by up to a quarter, or by 0.04 × 10²¹ V/m² where it is small.", "Where the asymmetry is near 1, Vzz's sign and axis say little."]}, "run_times": {"this_property": ["r²SCAN single point with electric field gradients (9 atoms, 5,400 k-points): 7 s on 16 vCPUs (AMD EPYC).", "r²SCAN single point with electric field gradients (9 atoms, 2,736 k-points): 11 s on 4 vCPUs (AMD EPYC).", "r²SCAN single point (9 atoms, 1,215 k-points): 8 s on 4 vCPUs (AMD EPYC).", "Together these used 3.1 vCPU-minutes."]}}